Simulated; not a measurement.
{"formula": "Ti8C4Bi", "space_group": "C2/m", "property": "orbital make-up of the electronic states", "method": {"name": "r²SCAN, with Löwdin's projections of the states", "program": "our DFT code", "known_error": "In our tests on 61 crystals, our DFT code and VASP agreed within 0.05 eV on a centre and 1 point on a share nine times in ten, but another choice of orbitals often changes a share by 10 to 60% of itself, and typically moves a centre by 0.1 eV, or by 0.3 for an early metal's d and 0.7 for a metal's p."}, "notes": ["Our DFT code projects the states on free atoms' orbitals, made orthogonal by Löwdin's method, and our own script averages over energy, so counts and shares are approximate.", "A shell's centre is the mean energy of the middle 80% of its filled states, over all its element's atoms, and its marks are the means around their 10% and 90% points. Its count includes its share of the bonds, so a formally empty shell has one too.", "Energies are from the Fermi level, and states are counted down to −17 eV. A shell may have gaps between its marks, so its centre is a mean and needn't be a level. Weight in a distant band can pull a mark far out, and the centre too.", "Densities of states are of both spins, and are converged to about 5%, except beside narrow peaks and in dips. Those at the Fermi level are averaged over about 0.1 eV, so beside a steep edge they take in its tail.", "The rest of the states lies in shells that aren't named, such as most elements' outer s, or in no orbital, as between the atoms. Most metals' empty p shells aren't projected on, so their neighbours' counts and shares take in part of that weight.", "These states are calculated without spin–orbit coupling, which would split Bi 6p."], "structure": {"cell": {"a": 14.824, "b": 3.138, "c": 10.098, "beta": 129.77}, "sites": [["Ti", "4i", 0.0387, 0, 0.7233], ["Ti", "4i", 0.2894, 0, 0.9261], ["Ti", "4i", 0.3316, 0, 0.6524], ["Ti", "4i", 0.369, 0, 0.4104], ["C", "4i", 0.1481, 0, 0.4646], ["C", "4i", 0.333, 0, 0.1696], ["Bi", "2a", 0, 0, 0]], "relaxed_in": "r²SCAN", "starting_structure": "a calculated one from the Alexandria database"}, "values": {"filled_shells": {"Ti 3d": {"electrons_per_atom": 2.9, "centre_eV": -2.09, "lower_mark_eV": -6.2, "upper_mark_eV": -0.3}, "C 2p": {"electrons_per_atom": 3.4, "centre_eV": -3.53, "lower_mark_eV": -4.9, "upper_mark_eV": -2.5}, "Bi 6s": {"electrons_per_atom": 1.7, "centre_eV": -11.87, "lower_mark_eV": -13.2, "upper_mark_eV": -8.2}, "Bi 6p": {"electrons_per_atom": 3.7, "centre_eV": -3.77, "lower_mark_eV": -5.9, "upper_mark_eV": -2.0}}, "states_at_the_fermi_level_per_eV_per_atom": 0.52, "mean_states_per_eV_per_atom_in_ranges_from_the_fermi_level": {"−1.5 to 0 eV": 0.68, "−0.3 to 0 eV": 0.65, "0 to 0.3 eV": 0.5, "0 to 1.5 eV": 0.69}, "shares_at_the_fermi_level_percent": {"Ti 3d": 87, "C 2p": 3, "Bi 6p": 2, "the rest": 8}, "states_at_the_fermi_level_per_eV_per_atom_of_its_element": {"Ti 3d": 0.73, "C 2p": 0.049, "Bi 6s": 0.022, "Bi 6p": 0.11}}, "ground_state": {"method": "r²SCAN", "program": "our DFT code", "energy_above_hull_meV_per_atom": 25, "magnetic_order": "none"}, "notes_on_the_results": {"notes": ["Within 1.5 eV of the Fermi level the density of states, per eV and atom and averaged over about 0.1 eV, is highest (0.89) at +1.10 eV. Within 1.5 eV of the Fermi level it is lowest (0.32) at the lower end of that range."]}, "run_times": {"this_property": ["Our DFT code, r²SCAN single point with density of states (13 atoms, 12×12×12 k-mesh, 22×22×22 k-mesh for the density of states): 3.9 min on 16 vCPUs (AMD EPYC)."]}}